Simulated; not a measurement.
{"formula": "MnIn2Se3S", "space_group": "P1", "property": "phonon spectrum", "method": {"name": "harmonic phonons by finite displacements in r²SCAN+rVV10", "program": "The DFT code for the forces and phonopy 4.13 for the dynamical matrices, with our own scripts for the force constants, their interpolation and the sums", "known_error": "In our tests of r²SCAN on magnetic insulators, mostly with a U, the highest optical frequency at Γ, without any longitudinal shift, was typically 1% from the measured one and at worst 35% (17 crystals), and the entropy, which lacks the spins' part, up to 22% too low (4). Those tests had phonopy's usual interpolation, and not this one, which hasn't been tested against measurement. It's least sure for the softest sound waves, which it can make too stiff or too soft, and so for the displacements, above all in layers, chains or molecules."}, "notes": ["The force constants are from frozen waves at 8 distinct wavevectors, on a superlattice that is at least 11 Å across.", "The LO–TO splitting is from Born charges and ε∞ found by perturbation theory with PBEsol+U, on the crystal as relaxed in PBEsol+U, with a U of 3.9 eV on Mn, so the longitudinal modes and the highest frequency are less sure than the rest.", "The optical frequencies at Γ are without the shift of the longitudinal modes.", "The sums over the modes are given whether or not the crystal survives to each temperature, and leave out anharmonicity, thermal expansion and the spins' part.", "An instability between the calculated wavevectors could be missed, as could a weak one to a uniform strain.", "The Debye temperature is that of a Debye spectrum with the same mean frequency, and can lie far from the usual one, which rests on the sound waves.", "Wavevectors q are in the reciprocal axes of the conventional cell.", "The remaining notes are on the crystal's structure and ground state.", "Without a U, the gap in r²SCAN+rVV10 of a compound with moments on an open d shell can be several times too narrow.", "r²SCAN+rVV10 can choose the wrong magnetic order, or give one to a crystal that really has none."], "values": {"has_imaginary_modes": false, "highest_frequency_cm-1": 319, "optical_frequencies_at_gamma_cm-1": [66, 68, 78, 82, 89, 101, 146, 183, 196, 198, 200, 205, 208, 212, 220, 240, 299, 301], "highest_longitudinal_frequency_at_gamma_cm-1": 319, "frequencies_at_zone_boundary_cm-1": {"q = (1/2, 1/2, 1/2)": [31, 43, 49, 51, 60, 65, 78, 86, 112, 162, 176, 184, 202, 205, 206, 210, 217, 222, 247, 299, 304], "q = (1/2, 1/2, 0)": [33, 44, 47, 48, 56, 71, 76, 96, 104, 158, 178, 188, 201, 205, 208, 213, 215, 219, 241, 301, 307], "q = (1/2, 0, 1/2)": [35, 51, 61, 67, 71, 77, 79, 85, 98, 148, 164, 192, 198, 202, 209, 215, 219, 223, 246, 301, 314], "q = (0, 1/2, 1/2)": [35, 51, 61, 66, 72, 74, 78, 91, 99, 146, 170, 184, 199, 204, 211, 215, 218, 222, 247, 304, 312], "q = (0, 1/2, 0)": [37, 50, 60, 65, 70, 75, 80, 91, 98, 149, 166, 183, 200, 204, 210, 217, 220, 226, 244, 302, 310], "q = (1/2, 0, 0)": [39, 51, 58, 64, 69, 73, 85, 90, 98, 150, 164, 183, 201, 208, 210, 215, 219, 227, 244, 301, 309], "q = (0, 0, 1/2)": [47, 49, 55, 58, 66, 72, 75, 80, 88, 143, 182, 194, 203, 204, 210, 211, 216, 226, 249, 298, 313]}, "dispersion_cm-1": {"(ζ, 0, 0)": {"ζ = 0": [0, 0, 0, 66, 69, 78, 82, 89, 103, 146, 183, 196, 199, 201, 206, 211, 219, 228, 245, 299, 307], "ζ = 1/8*": [14, 19, 25, 68, 69, 74, 82, 89, 102, 146, 182, 192, 201, 203, 207, 212, 220, 227, 245, 299, 308], "ζ = 1/4*": [27, 35, 46, 65, 71, 73, 80, 89, 101, 146, 176, 187, 202, 206, 208, 213, 221, 226, 244, 300, 308], "ζ = 3/8*": [36, 47, 55, 64, 70, 73, 83, 89, 99, 148, 168, 184, 201, 208, 209, 214, 221, 226, 244, 301, 308], "ζ = 1/2": [39, 51, 58, 64, 69, 73, 85, 90, 98, 150, 164, 183, 201, 208, 210, 215, 219, 227, 244, 301, 309]}, "(0, ζ, 0)": {"ζ = 0": [0, 0, 0, 66, 69, 78, 82, 89, 102, 146, 184, 196, 198, 202, 208, 209, 217, 232, 243, 299, 309], "ζ = 1/8*": [14, 19, 25, 67, 69, 76, 81, 89, 101, 146, 182, 193, 200, 203, 208, 211, 217, 231, 243, 300, 309], "ζ = 1/4*": [26, 35, 46, 64, 70, 76, 79, 90, 99, 147, 176, 188, 201, 204, 209, 214, 218, 229, 243, 301, 309], "ζ = 3/8*": [35, 46, 57, 64, 69, 77, 79, 90, 98, 148, 170, 184, 200, 204, 210, 217, 219, 227, 243, 302, 309], "ζ = 1/2": [37, 50, 60, 65, 70, 75, 80, 91, 98, 149, 166, 183, 200, 204, 210, 217, 220, 226, 244, 302, 310]}, "(0, 0, ζ)": {"ζ = 0": [0, 0, 0, 66, 69, 79, 82, 89, 105, 147, 183, 197, 199, 200, 205, 211, 218, 225, 244, 300, 313], "ζ = 1/8*": [15, 15, 23, 66, 68, 77, 80, 87, 104, 147, 184, 193, 200, 202, 206, 212, 217, 224, 245, 300, 313], "ζ = 1/4*": [29, 29, 45, 64, 66, 73, 76, 84, 99, 146, 185, 191, 202, 203, 208, 212, 216, 225, 247, 299, 313], "ζ = 3/8*": [40, 41, 60, 61, 64, 70, 73, 81, 93, 144, 183, 192, 203, 204, 210, 211, 216, 226, 248, 299, 313], "ζ = 1/2": [47, 49, 55, 58, 66, 72, 75, 80, 88, 143, 182, 194, 203, 204, 210, 211, 216, 226, 249, 298, 313]}}, "density_of_states": {"bin_width_cm-1": 20, "percent_of_modes": [0, 5, 11, 16, 8, 3, 0, 5, 5, 7, 23, 4, 5, 0, 1, 9]}, "mean_frequency_cm-1": 154, "mean_frequency_by_element_cm-1": {"Mn": 162, "In": 124, "Se": 143, "S": 238}, "debye_temperature_of_the_mean_frequency_K": 295, "widest_gap_cm-1": 49, "branch_groups": [{"branches": 9, "range_cm-1": [0, 113], "kinetic_energy_percent": {"Se": 41, "In": 40, "Mn": 13}}, {"branches": 9, "range_cm-1": [143, 232], "kinetic_energy_percent": {"Se": 57, "In": 22, "Mn": 16}}, {"branches": 1, "range_cm-1": [240, 249], "kinetic_energy_percent": {"S": 41, "Mn": 25, "In": 23, "Se": 11}}, {"branches": 2, "range_cm-1": [298, 319], "kinetic_energy_percent": {"S": 82}}], "zero_point_energy_meV_per_atom": 28.6, "vibrational_free_energy_meV_per_atom": {"50 K": 27, "100 K": 22, "200 K": -1, "298 K": -35, "600 K": -183, "1000 K": -439}, "vibrational_entropy_J_per_K_mol_atoms": {"50 K": 6.2, "100 K": 15.1, "200 K": 28.7, "298 K": 37.9, "600 K": 54.8, "1000 K": 67.4}, "isochoric_heat_capacity_J_per_K_mol_atoms": {"50 K": 9.2, "100 K": 16.6, "200 K": 22.0, "298 K": 23.5, "600 K": 24.6, "1000 K": 24.8}, "isochoric_specific_heat_at_298_K_J_per_g_K": 0.298, "mean_on_site_force_constant_N_per_m": {"Mn": 104, "In": 146, "Se": 117, "S": 122}, "rms_displacement_along_one_axis_at_298_K_Å": {"Mn": 0.127, "In": 0.122, "Se": 0.12, "S": 0.122}, "rms_displacement_along_one_axis_at_0_K_Å": {"Mn": 0.052, "In": 0.043, "Se": 0.046, "S": 0.056}, "rms_displacement_by_axis_at_298_K_Å": {"Mn": {"a": 0.126, "b": 0.123, "c": 0.128}, "In": {"a": 0.124, "b": 0.125, "c": 0.119}, "Se": {"a": 0.119, "b": 0.121, "c": 0.12}, "S": {"a": 0.125, "b": 0.119, "c": 0.119}}}, "structure": {"cell": {"a": 5.716, "b": 5.747, "c": 6.998, "alpha": 65.81, "beta": 66.05, "gamma": 89.72}, "sites": [["Mn", "1a", 0, 0, 0], ["In", "1a", 0.2412, 0.7553, 0.5105], ["In", "1a", 0.4861, 0.5055, 0.0067], ["Se", "1a", 0.0746, 0.1372, 0.2755], ["Se", "1a", 0.6351, 0.6019, 0.2749], ["Se", "1a", 0.8556, 0.3611, 0.7379], ["S", "1a", 0.3727, 0.8924, 0.7531]], "relaxed_in": "r²SCAN+rVV10", "starting_structure": "a calculated one from the Open Quantum Materials Database"}, "ground_state": {"method": "r²SCAN+rVV10", "program": "dft", "energy_above_hull_meV_per_atom": 24, "magnetic_order": "antiferromagnetic"}, "notes_on_the_results": {"notes": ["For the interpolation, each force constant, apart from the dipoles' part, which is summed by Ewald's method, is shared among its pair's periodic images, with weights that fall as the seventh power of their distance, and the shares are then adjusted to meet Born and Huang's conditions of rotational invariance and zero stress. That leaves the modes at the superlattice's own wavevectors as they were calculated.", "The zone's boundary is listed only where a wave doubles the cell. The softest mode there has 49% of its kinetic energy on In and 42% on Se. In moves furthest.", "The forces are those of its calculated antiferromagnetic order at 0 K.", "The dispersion's lines are in the reciprocal axes of the conventional cell, and run from Γ up to the wave that doubles the primitive cell. A point with * is interpolated, which is least sure for the lowest branches, and can make a real mode imaginary, or an imaginary one real. At ζ = 0 the longitudinal modes have their shift for that direction."]}, "run_times": {"this_property": ["r²SCAN+rVV10 single point, 190 runs (spin-polarised): from 16 s (14 atoms, 96 k-points) to 78 s (28 atoms, 48 k-points) on 16 vCPUs (AMD EPYC), summing to 2.2 h.", "PBEsol+U single point (14 atoms, 30 k-points, spin-polarised): 23 s on 4 vCPUs (AMD EPYC).", "PBEsol+U single point (14 atoms, 120 k-points, spin-polarised): 23 s on 16 vCPUs (AMD EPYC).", "PBEsol+U relaxation (14 atoms, 30 k-points, spin-polarised, 5 steps): 17 s on 16 vCPUs (AMD EPYC).", "PBEsol+U single point with band energies, 3 runs (14 atoms, 120 k-points, spin-polarised): from 23 s (bands at 14 k-points) to 53 s (bands at 15 k-points) on 16 vCPUs, summing to 2.1 min.", "PBEsol+U DFPT permittivity and Born charges with their ground state (14 atoms, 72 k-points, 140-point k-mesh for the density and further k-points of its own for the field's response, spin-polarised): 3.7 min on 16 vCPUs (AMD EPYC).", "phonopy, phonon spectrum and thermal properties from given force constants (7 atoms): 2 s on 4 vCPUs (Intel Xeon).", "phonopy, phonon spectrum and thermal properties from given force constants (7 atoms): 13 s on 1 vCPU (Intel Xeon).", "phonopy, phonon density of states from given force constants (7 atoms): 5 s on 1 vCPU (Intel Xeon).", "phonopy, phonon dispersion from given force constants (7 atoms): 1 s on 1 vCPU (Intel Xeon).", "Together these used 38 vCPU-hours."]}}